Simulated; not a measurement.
{"formula": "HfSiO4", "space_group": "I4_1/amd", "property": "a dopant's or impurity's charge states, levels and formation energy", "of": {"defect": "Re on Si's site"}, "series": ["Guests on Si's site in HfSiO4 (I4_1/amd)", "Re on Si's site in different crystals"], "results": {"r²SCAN": {"method": {"name": "r²SCAN supercell at one k-point, searched from several starting structures in PBEsol, corrected for its size, and set against HSE06's band edges", "program": "VASP 6.6.1 for the supercells and the alignment of the band edges, and our DFT code for the host's permittivities, gap in HSE06 and competing phases, with our own scripts for the search, the relaxations and the size correction", "known_error": "As it's run here, against 33 measured levels of 4d and 5d metals on a site (21 in Si or Ge), this method was 0.18 eV off on average, or 14% of the gap (35% at worst), and mostly too high, where guessing mid-gap is 26% off. Any that it didn't find in the gap (5) count as at its edge. That passed our mark. The tests of the method as it's run here weren't blind: the calculation, and our rules for which values count, were refined after results on those cases had been seen, though nothing was fitted to them. Formation energies were checked only for 8 interstitial 3d metals in Si, and were 0.43 eV (16%) from measured ones on average, and mostly too low.", "formation_energies": "They are VASP's, all lowered by 0.38 eV, which is our DFT code's difference from it on single points at a charge of +1, each with its own elements. That is because VASP's PAW files here are lighter. At a charge of −5 the shifted energy still lies about 0.43 eV below our DFT code's. The codes' difference can change with the guest's valence and bonds, so at another charge most of that shift may not apply."}, "values": {"host_band_gap_in_HSE06_eV": 7.25, "stable_charges": [3, 2, 1, 0, -1, -4, -5], "further_charges_may_be_stable": true, "transition_levels": [{"charges": "+3/+2", "above_valence_band_eV": 1.46, "below_conduction_band_eV": 5.78}, {"charges": "+2/+1", "above_valence_band_eV": 2.39, "below_conduction_band_eV": 4.85}, {"charges": "+1/0", "above_valence_band_eV": 3.74, "below_conduction_band_eV": 3.5}, {"charges": "0/-1", "above_valence_band_eV": 5.11, "below_conduction_band_eV": 2.14}, {"charges": "-1/-4", "above_valence_band_eV": 5.8, "below_conduction_band_eV": 1.45}, {"charges": "-4/-5", "above_valence_band_eV": 5.99, "below_conduction_band_eV": 1.25}], "formation_energy_with_fermi_level_at_valence_band_top_eV": {"+3": -4.05, "+2": -2.58, "+1": -0.19, "0": 3.55, "-1": 8.66, "-2": 14.61, "-3": 20.39, "-4": 26.05, "-5": 32.04}, "formation_energy_with_fermi_level_in_mid_gap_eV": 3.43, "growth_for_these_energies": {"favours_the_defect": "most", "chemical_potentials_from_elements_at_0_K_eV": {"Re": 0.0, "Si": -4.37}, "in_equilibrium_with": ["solid ReO₂ from the Materials Project", "solid HfO₂ from the Materials Project"]}, "unpaired_electrons": {"+3": 0, "+2": 1, "+1": 2, "0": 3, "-1": 2, "-4": 1, "-5": 0}, "capture_of_a_carrier": {"charge_before": 0, "captures": "hole", "zero_phonon_line_eV": 3.74, "relaxation_energy_eV": 1.08, "mean_phonon_energy_meV": 80, "huang_rhys_factor": 13.5, "classical_barrier_to_nonradiative_capture_eV": 1.63, "emission_peak_if_radiative_eV": 2.66, "emission_width_at_300_K_eV": 0.73}}, "bader_charges": {"method": "Bader's partition of r²SCAN's density in our DFT code, on VASP's structures and spins, in units of e. They are usually much smaller than formal charges.", "by_the_cell's_charge": {"+3": {"guest": 2.99, "atom_that_it_replaces": 3.32, "nearest_neighbours": [{"element": "O", "count": 4, "mean_charge": -0.96, "in_the_perfect_crystal": -1.53}]}, "+2": {"guest": 2.7, "atom_that_it_replaces": 3.32, "nearest_neighbours": [{"element": "O", "count": 4, "mean_charge": -1.04, "in_the_perfect_crystal": -1.53}]}, "+1": {"guest": 2.42, "atom_that_it_replaces": 3.32, "nearest_neighbours": [{"element": "O", "count": 4, "mean_charge": -1.13, "in_the_perfect_crystal": -1.53}]}, "0": {"guest": 2.1, "atom_that_it_replaces": 3.32, "nearest_neighbours": [{"element": "O", "count": 4, "mean_charge": -1.2, "in_the_perfect_crystal": -1.53}]}, "−1": {"guest": 1.67, "atom_that_it_replaces": 3.32, "nearest_neighbours": [{"element": "O", "count": 4, "mean_charge": -1.23, "in_the_perfect_crystal": -1.53}]}, "−4": {"guest": 0.68, "atom_that_it_replaces": 3.32, "nearest_neighbours": [{"element": "Si", "count": 1, "mean_charge": 2.68, "in_the_perfect_crystal": 3.32}, {"element": "O", "count": 4, "mean_charge": -1.29, "in_the_perfect_crystal": -1.53}]}, "−5": {"guest": 0.28, "atom_that_it_replaces": 3.32, "nearest_neighbours": [{"element": "Si", "count": 1, "mean_charge": 2.71, "in_the_perfect_crystal": 3.32}, {"element": "O", "count": 4, "mean_charge": -1.31, "in_the_perfect_crystal": -1.53}]}}}, "second_code": {"method": "Our DFT code repeated the stable states in r²SCAN as single points on VASP's structures and spins, with its own PAW files and its own energies of the elements. It then searched each for a lower electronic state, with the spin free and the atoms held. The structures, the band edges, any change in a larger supercell and any hydrogen-like estimate are taken from the first calculation, so those aren't checked.", "levels_above_valence_band": {"(+3/+2)": {"VASP_eV": 1.46, "dft_eV": 1.62, "difference_as_percent_of_the_gap": 2.2}, "(+2/+1)": {"VASP_eV": 2.39, "dft_eV": 2.55, "difference_as_percent_of_the_gap": 2.2}, "(+1/0)": {"VASP_eV": 3.74, "dft_eV": 3.89, "difference_as_percent_of_the_gap": 2.0}, "(0/−1)": {"VASP_eV": 5.11, "dft_eV": 5.21, "difference_as_percent_of_the_gap": 1.4}, "(−1/−4)": {"VASP_eV": 5.8, "dft_eV": 5.84, "difference_as_percent_of_the_gap": 0.6}, "(−4/−5)": {"VASP_eV": 5.99, "dft_eV": 6.05, "difference_as_percent_of_the_gap": 0.8}}, "formation_energy_from_the_elements_in_mid_gap": {"VASP_eV": 8.18, "dft_eV": 7.8, "difference_as_percent": -4.6}, "search_by_charge": {"+3": "It found no state more than 0.05 eV lower.", "+2": "It found no state more than 0.05 eV lower.", "+1": "It found no state more than 0.05 eV lower.", "0": "It found no state more than 0.05 eV lower.", "−1": "It found no state more than 0.05 eV lower.", "−4": "It found no state more than 0.05 eV lower.", "−5": "It found no state more than 0.05 eV lower."}}, "g0w0": {"method": "Our DFT code ran G₀W₀ from r²SCAN, without spin–orbit coupling, on the host's own cell, with a k-mesh of 3×3×3, and on the defect's closed shells, with the supercell's 96 sites and one k-point. A closed shell's quasiparticle gives the level with the atoms held, and our own code corrects that for the cell's size, taking its charge as a point. VASP's energy of the relaxation that follows is added where an electron leaves, and subtracted where one arrives. A level that takes several electrons at once is the mean of its steps. These levels weren't converged in the cell's size or checked against measurements, and a d or f level can depend strongly on the functional from which G₀W₀ starts.", "host's_gap_eV": 8.12, "levels": {"(+3/+2)": {"r²SCAN's_level_as_percent_of_HSE06's_gap": 20, "G₀W₀'s_level_above_its_valence_band_eV": 1.65, "as_percent_of_its_gap": 20, "steps": [{"from_charge": 3, "to_charge": 2, "G₀W₀'s_level_with_the_atoms_held_eV": 2.83, "r²SCAN's_relaxation_energy_eV": 1.19}]}, "(−4/−5)": {"r²SCAN's_level_as_percent_of_HSE06's_gap": 83, "G₀W₀'s_level_above_its_valence_band_eV": 6.48, "as_percent_of_its_gap": 80, "steps": [{"from_charge": -5, "to_charge": -4, "G₀W₀'s_level_with_the_atoms_held_eV": 5.59, "r²SCAN's_relaxation_energy_eV": 0.89}]}}}}, "HSE06": {"method": {"name": "HSE06 supercell at one k-point, with the atoms relaxed from where r²SCAN left them after a search in PBEsol, and also from where the other hybrid did, and corrected for its size", "program": "Our DFT code, after the semilocal runs in VASP 6.6.1, with our own scripts for the search, the relaxations and the size correction", "known_error": "As it's run here, against 33 measured levels of 4d and 5d metals on a site (21 in Si or Ge), this method was 0.12 eV off on average, or 10% of the gap (32% at worst), and mostly too high, where guessing mid-gap is 26% off. Any that it didn't find in the gap (6) count as at its edge. That passed our mark. The tests of the method as it's run here weren't blind: the calculation, and our rules for which values count, were refined after results on those cases had been seen, though nothing was fitted to them."}, "values": {"host_band_gap_eV": 7.25, "stable_charges": [3, 2, 1, 0, -1, -4, -5], "further_charges_may_be_stable": true, "transition_levels": [{"charges": "+3/+2", "above_valence_band_eV": 1.42, "below_conduction_band_eV": 5.82}, {"charges": "+2/+1", "above_valence_band_eV": 2.41, "below_conduction_band_eV": 4.83}, {"charges": "+1/0", "above_valence_band_eV": 3.73, "below_conduction_band_eV": 3.51}, {"charges": "0/-1", "above_valence_band_eV": 5.19, "below_conduction_band_eV": 2.05}, {"charges": "-1/-4", "above_valence_band_eV": 5.93, "below_conduction_band_eV": 1.32}, {"charges": "-4/-5", "above_valence_band_eV": 6.1, "below_conduction_band_eV": 1.14}], "capture_of_a_carrier": {"charge_before": 0, "captures": "hole", "zero_phonon_line_eV": 3.73, "relaxation_energy_eV": 1.17, "mean_phonon_energy_meV": 84, "huang_rhys_factor": 13.9, "classical_barrier_to_nonradiative_capture_eV": 1.4, "emission_peak_if_radiative_eV": 2.56, "emission_width_at_300_K_eV": 0.77}}}, "DD-RSH-CAM": {"method": {"name": "DD-RSH-CAM supercell at one k-point, with the atoms relaxed from where r²SCAN left them after a search in PBEsol, and corrected for its size", "program": "Our DFT code, after the semilocal runs in VASP 6.6.1, with our own scripts for the search, the relaxations and the size correction", "known_error": "As it's run here, against 31 measured levels of 4d and 5d metals on a site (21 in Si or Ge), this method was 0.17 eV off on average, or 13% of the gap (32% at worst), and mostly too high, where guessing mid-gap is 25% off. Any that it didn't find in the gap (6) count as at its edge. That passed our mark. It gave no value for 2 more. The tests of the method as it's run here weren't blind: the calculation, and our rules for which values count, were refined after results on those cases had been seen, though nothing was fitted to them."}, "values": {"host_band_gap_eV": 8.89, "stable_charges": [3, 2, 1, 0, -1, -4, -5], "further_charges_may_be_stable": true, "transition_levels": [{"charges": "+3/+2", "above_valence_band_eV": 2.17, "below_conduction_band_eV": 6.73}, {"charges": "+2/+1", "above_valence_band_eV": 3.11, "below_conduction_band_eV": 5.79}, {"charges": "+1/0", "above_valence_band_eV": 4.55, "below_conduction_band_eV": 4.34}, {"charges": "0/-1", "above_valence_band_eV": 6.28, "below_conduction_band_eV": 2.62}, {"charges": "-1/-4", "above_valence_band_eV": 7.19, "below_conduction_band_eV": 1.7}, {"charges": "-4/-5", "above_valence_band_eV": 7.27, "below_conduction_band_eV": 1.62}], "capture_of_a_carrier": {"charge_before": 0, "captures": "hole", "zero_phonon_line_eV": 4.55, "relaxation_energy_eV": 1.27, "mean_phonon_energy_meV": 86, "huang_rhys_factor": 14.7, "classical_barrier_to_nonradiative_capture_eV": 2.11, "emission_peak_if_radiative_eV": 3.28, "emission_width_at_300_K_eV": 0.81}}}}, "agreement": "The functionals r²SCAN, HSE06 and DD-RSH-CAM agree that this defect can turn positive (a donor level) or negative (an acceptor level), and that it is stable at a charge of +3, +2, +1, 0, −1, −4 and −5. A level counts here however deep it is, and needn't dope the crystal. Further charges may be stable in each. Of the levels that can be compared, (+3/+2) differs most: r²SCAN, HSE06 and DD-RSH-CAM put it 20%, 20% and 24% of the way up their gaps, and differ by 4% of the gap. These results aren't independent: the hybrids start from r²SCAN's structures and spins, or from each other's, and try no other charge, and r²SCAN takes HSE06's band edges.", "formation_energy_from_the_elements_in_mid_gap": {"about": "The guest comes from its element at 0 K, and any atom that it replaces returns to its own, so no compound limits their chemical potentials. The Fermi level is in the middle of HSE06's gap, and each method has its own lowest charge there. The elements have r²SCAN's structures and magnetic orders in each method, but for weak moments and moves worth under 0.05 eV, and any change that r²SCAN found in a larger supercell is added in each. Unless it's noted otherwise, the r²SCAN and rev-vdW-DF2 values are VASP's, shifted by our DFT code's difference from it on single points in r²SCAN. The HSE06 value comes from the same code and supercells as its levels, with no dispersion forces. The rev-vdW-DF2 value comes from single points in VASP on r²SCAN's structures and spins, at each charge within 0.5 eV of the lowest in r²SCAN. HSE06's and rev-vdW-DF2's formation energies haven't been checked against measurements. HSE06's value rests on elemental Re, and a hybrid is poorly suited to a metal with partly filled d bands. The shift of VASP's values is 0.38 eV downwards.", "r²SCAN": {"program": "VASP, shifted towards our DFT code", "charge": 1, "energy_eV": 7.8}, "HSE06": {"program": "our DFT code", "charge": 1, "energy_eV": 7.85, "by_charge_with_fermi_level_at_valence_band_top_eV": {"+3": 0.39, "+2": 1.81, "+1": 4.23, "0": 7.96, "−1": 13.15, "−4": 30.93, "−5": 37.03}}, "rev-vdW-DF2": {"program": "VASP, shifted towards our DFT code", "charge": 1, "energy_eV": 7.97}, "agreement": {"on_the_sign": "they agree", "spread_eV": 0.17, "spread_as_percent_of_the_mean_size": 2}}, "explaining_quantities": {"about": "These are for the first supercell, and the charges that came out stable, except those whose energy is only an estimate. Each functional relaxes from the last one's structure, and stops once it's predicted to gain under 8 meV more (16 in r²SCAN, after its first step), so distances may be a few hundredths of an Å off its own minimum, or still the last one's. One k-point can split bonds that should be equal, by as much as 6% for a soft centre in a narrow gap, and so a splitting of that size doesn't show a real distortion. A guest's move off its site may be false too. Orbitals are Kohn–Sham ones at the supercell's one k-point, which misses the band edges, and count from that functional's own valence-band top with no correction for the cell's charge, so they aren't transition levels. The nearest atoms needn't all be bonded.", "host_band_edges_on_r²SCAN's_structure_with_the_mean_potentials_aligned": {"r²SCAN": {"valence_band_top_eV": 0.0, "conduction_band_bottom_eV": 5.95}, "HSE06": {"valence_band_top_eV": -0.82, "conduction_band_bottom_eV": 6.43}}, "host_static_permittivity_in_r²SCAN_principal_values": [11.6, 11.6, 11.6], "r²SCAN": {"moments_and_shares": "within VASP's atomic spheres", "nearest_atoms_of_the_replaced_atom_Å": {"O": [1.63, 1.63, 1.63, 1.63]}, "by_charge": {"+3": {"nearest_atoms_Å": {"O": [1.72, 1.72, 1.73, 1.73]}, "guest_off_its_site_Å": 0.04, "largest_move_of_a_host_atom_Å": 0.45, "the_cell's_moment_μB": 0, "highest_filled_orbital": {"eV": -0.05, "percent_on_the_guest": 0}, "lowest_empty_orbital": {"eV": 1.62, "percent_on_the_guest": 58}}, "+2": {"nearest_atoms_Å": {"O": [1.77, 1.77, 1.77, 1.77]}, "guest_off_its_site_Å": 0.0, "largest_move_of_a_host_atom_Å": 0.22, "the_cell's_moment_μB": 1, "moment_on_the_guest_μB": 0.69, "highest_filled_orbital": {"eV": 1.02, "percent_on_the_guest": 57}, "lowest_empty_orbital": {"eV": 2.14, "percent_on_the_guest": 61}}, "+1": {"nearest_atoms_Å": {"O": [1.8, 1.8, 1.83, 1.83]}, "guest_off_its_site_Å": 0.03, "largest_move_of_a_host_atom_Å": 0.21, "the_cell's_moment_μB": 2, "moment_on_the_guest_μB": 1.45, "highest_filled_orbital": {"eV": 1.77, "percent_on_the_guest": 60}, "lowest_empty_orbital": {"eV": 3.34, "percent_on_the_guest": 65}}, "0": {"nearest_atoms_Å": {"O": [1.87, 1.87, 1.87, 1.87]}, "guest_off_its_site_Å": 0.0, "largest_move_of_a_host_atom_Å": 0.31, "the_cell's_moment_μB": 3, "moment_on_the_guest_μB": 2.27, "highest_filled_orbital": {"eV": 2.88, "percent_on_the_guest": 67}, "lowest_empty_orbital": {"eV": 4.23, "percent_on_the_guest": 73}}, "-1": {"nearest_atoms_Å": {"O": [1.9, 1.9, 1.9, 1.9]}, "guest_off_its_site_Å": 0.0, "largest_move_of_a_host_atom_Å": 0.41, "the_cell's_moment_μB": 2, "moment_on_the_guest_μB": 1.56, "highest_filled_orbital": {"eV": 4.04, "percent_on_the_guest": 77}, "lowest_empty_orbital": {"eV": 5.18, "percent_on_the_guest": 52}}, "-4": {"nearest_atoms_Å": {"O": [1.94, 1.96, 2.08, 2.09], "Si": [2.36]}, "guest_off_its_site_Å": 0.46, "largest_move_of_a_host_atom_Å": 1.41, "the_cell's_moment_μB": 1, "moment_on_the_guest_μB": 0.85, "highest_filled_orbital": {"eV": 3.15, "percent_on_the_guest": 56}, "lowest_empty_orbital": {"eV": 4.27, "percent_on_the_guest": 70}}, "-5": {"nearest_atoms_Å": {"O": [1.98, 2.05, 2.1, 2.16], "Si": [2.29]}, "guest_off_its_site_Å": 0.6, "largest_move_of_a_host_atom_Å": 1.44, "the_cell's_moment_μB": 0, "highest_filled_orbital": {"eV": 3.58, "percent_on_the_guest": 72}, "lowest_empty_orbital": {"eV": 5.35, "percent_on_the_guest": 54}}}}, "HSE06": {"moments_and_shares": "Hirshfeld's and Voronoi's, in our DFT code", "nearest_atoms_of_the_replaced_atom_Å": {"O": [1.62, 1.62, 1.62, 1.62]}, "by_charge": {"+3": {"nearest_atoms_Å": {"O": [1.7, 1.7, 1.7, 1.7]}, "guest_off_its_site_Å": 0.03, "largest_move_of_a_host_atom_Å": 0.45, "the_cell's_moment_μB": 0, "highest_filled_orbital": {"eV": -0.04, "percent_on_the_guest": 0}, "lowest_empty_orbital": {"eV": 3.02, "percent_on_the_guest": 47}}, "+2": {"nearest_atoms_Å": {"O": [1.75, 1.75, 1.75, 1.75]}, "guest_off_its_site_Å": 0.0, "largest_move_of_a_host_atom_Å": 0.2, "the_cell's_moment_μB": 1, "moment_on_the_guest_μB": 0.65, "highest_filled_orbital": {"eV": 1.23, "percent_on_the_guest": 47}, "lowest_empty_orbital": {"eV": 3.64, "percent_on_the_guest": 49}}, "+1": {"nearest_atoms_Å": {"O": [1.78, 1.78, 1.81, 1.81]}, "guest_off_its_site_Å": 0.03, "largest_move_of_a_host_atom_Å": 0.2, "the_cell's_moment_μB": 2, "moment_on_the_guest_μB": 1.35, "highest_filled_orbital": {"eV": 2.0, "percent_on_the_guest": 48}, "lowest_empty_orbital": {"eV": 4.81, "percent_on_the_guest": 53}}, "0": {"nearest_atoms_Å": {"O": [1.85, 1.85, 1.85, 1.85]}, "guest_off_its_site_Å": 0.0, "largest_move_of_a_host_atom_Å": 0.3, "the_cell's_moment_μB": 3, "moment_on_the_guest_μB": 2.18, "highest_filled_orbital": {"eV": 3.05, "percent_on_the_guest": 55}, "lowest_empty_orbital": {"eV": 5.64, "percent_on_the_guest": 58}}, "-1": {"nearest_atoms_Å": {"O": [1.89, 1.89, 1.89, 1.89]}, "guest_off_its_site_Å": 0.0, "largest_move_of_a_host_atom_Å": 0.39, "the_cell's_moment_μB": 2, "moment_on_the_guest_μB": 1.5, "highest_filled_orbital": {"eV": 4.39, "percent_on_the_guest": 64}, "lowest_empty_orbital": {"eV": 6.57, "percent_on_the_guest": 34}}, "-4": {"nearest_atoms_Å": {"O": [1.93, 1.96, 2.06, 2.08], "Si": [2.36]}, "guest_off_its_site_Å": 0.44, "largest_move_of_a_host_atom_Å": 1.41, "the_cell's_moment_μB": 1, "moment_on_the_guest_μB": 0.79, "highest_filled_orbital": {"eV": 3.61, "percent_on_the_guest": 46}, "lowest_empty_orbital": {"eV": 5.73, "percent_on_the_guest": 53}}, "-5": {"nearest_atoms_Å": {"O": [1.96, 2.03, 2.1, 2.13], "Si": [2.28]}, "guest_off_its_site_Å": 0.56, "largest_move_of_a_host_atom_Å": 1.44, "the_cell's_moment_μB": 0, "highest_filled_orbital": {"eV": 4.0, "percent_on_the_guest": 59}, "lowest_empty_orbital": {"eV": 6.67, "percent_on_the_guest": 38}}}}, "DD-RSH-CAM": {"moments_and_shares": "Hirshfeld's and Voronoi's, in our DFT code", "nearest_atoms_of_the_replaced_atom_Å": {"O": [1.61, 1.61, 1.61, 1.61]}, "by_charge": {"+3": {"nearest_atoms_Å": {"O": [1.68, 1.68, 1.68, 1.68]}, "guest_off_its_site_Å": 0.02, "largest_move_of_a_host_atom_Å": 0.41, "the_cell's_moment_μB": 0, "highest_filled_orbital": {"eV": -0.03, "percent_on_the_guest": 0}, "lowest_empty_orbital": {"eV": 4.65, "percent_on_the_guest": 48}}, "+2": {"nearest_atoms_Å": {"O": [1.73, 1.73, 1.73, 1.73]}, "guest_off_its_site_Å": 0.0, "largest_move_of_a_host_atom_Å": 0.18, "the_cell's_moment_μB": 1, "moment_on_the_guest_μB": 0.66, "highest_filled_orbital": {"eV": 1.3, "percent_on_the_guest": 46}, "lowest_empty_orbital": {"eV": 5.24, "percent_on_the_guest": 50}}, "+1": {"nearest_atoms_Å": {"O": [1.78, 1.78, 1.8, 1.8]}, "guest_off_its_site_Å": 0.03, "largest_move_of_a_host_atom_Å": 0.2, "the_cell's_moment_μB": 2, "moment_on_the_guest_μB": 1.39, "highest_filled_orbital": {"eV": 1.88, "percent_on_the_guest": 51}, "lowest_empty_orbital": {"eV": 6.4, "percent_on_the_guest": 53}}, "0": {"nearest_atoms_Å": {"O": [1.85, 1.85, 1.85, 1.85]}, "guest_off_its_site_Å": 0.0, "largest_move_of_a_host_atom_Å": 0.3, "the_cell's_moment_μB": 3, "moment_on_the_guest_μB": 2.24, "highest_filled_orbital": {"eV": 3.1, "percent_on_the_guest": 55}, "lowest_empty_orbital": {"eV": 7.4, "percent_on_the_guest": 57}}, "-1": {"nearest_atoms_Å": {"O": [1.9, 1.9, 1.9, 1.9]}, "guest_off_its_site_Å": 0.0, "largest_move_of_a_host_atom_Å": 0.39, "the_cell's_moment_μB": 2, "moment_on_the_guest_μB": 1.55, "highest_filled_orbital": {"eV": 4.75, "percent_on_the_guest": 66}, "lowest_empty_orbital": {"eV": 8.26, "percent_on_the_guest": 33}}, "-4": {"nearest_atoms_Å": {"O": [1.93, 1.95, 2.06, 2.07], "Si": [2.36]}, "guest_off_its_site_Å": 0.42, "largest_move_of_a_host_atom_Å": 1.39, "the_cell's_moment_μB": 1, "moment_on_the_guest_μB": 0.85, "highest_filled_orbital": {"eV": 4.06, "percent_on_the_guest": 48}, "lowest_empty_orbital": {"eV": 7.52, "percent_on_the_guest": 50}}, "-5": {"nearest_atoms_Å": {"O": [1.96, 2.04, 2.09, 2.13], "Si": [2.29]}, "guest_off_its_site_Å": 0.53, "largest_move_of_a_host_atom_Å": 1.43, "the_cell's_moment_μB": 0, "highest_filled_orbital": {"eV": 4.35, "percent_on_the_guest": 61}, "lowest_empty_orbital": {"eV": 8.3, "percent_on_the_guest": 37}}}}}, "structure": {"host": {"relaxed_in": "r²SCAN", "relaxed_by": "our DFT code", "origin_choice": 2, "cell": {"a": 6.581, "c": 5.971}, "sites": [["Hf", "4a", 0, 0.75, 0.125], ["Si", "4b", 0, 0.25, 0.375], ["O", "16h", 0, 0.0654, 0.1948]], "starting_structure": "a measured one from the Crystallography Open Database"}, "defect_in_r²SCAN": {"supercell_vectors_Å": [[6.581, -6.581, 5.971], [6.581, 6.581, 5.971], [-6.581, -6.581, 5.971]], "the_16_nearest_atoms_from_the_guest_by_charge_Å": {"+3": [["O", 0.23, -1.35, -1.04], ["O", 0.23, 1.35, -1.04], ["O", -1.35, 0.0, 1.08], ["O", 1.29, 0.0, 1.15], ["O", -1.78, 0.0, -2.18], ["Hf", 0.07, 0.0, -3.13], ["Hf", 0.01, 0.0, 3.21], ["O", 0.02, 1.99, 2.54], ["O", 0.02, -2.0, 2.54], ["O", 2.07, 0.0, -2.52], ["O", -1.18, 3.25, 0.43], ["O", -1.18, -3.26, 0.43], ["O", 3.28, 1.21, -0.37], ["O", 3.28, -1.21, -0.37], ["Si", -3.22, 0.0, -1.42], ["O", -3.32, 1.21, -0.34]], "+2": [["O", 0.17, -1.3, -1.19], ["O", 1.3, -0.17, 1.19], ["O", -1.3, 0.17, 1.19], ["O", -0.17, 1.3, -1.19], ["Hf", 0.0, 0.0, -3.15], ["Hf", 0.0, 0.0, 3.15], ["O", 2.03, 0.04, -2.55], ["O", 0.04, 2.03, 2.55], ["O", -0.04, -2.03, 2.55], ["O", -2.03, -0.04, -2.55], ["O", 3.25, 1.2, -0.39], ["O", 1.2, 3.25, 0.39], ["O", -1.2, -3.25, 0.39], ["O", -3.25, -1.2, -0.39], ["O", 1.21, -3.28, 0.41], ["O", 3.28, -1.22, -0.41]], "+1": [["O", -1.31, 0.0, 1.24], ["O", 1.31, -0.01, 1.24], ["O", 0.0, -1.27, -1.31], ["O", 0.0, 1.27, -1.31], ["Hf", 0.0, 0.0, 3.09], ["Hf", 0.0, 0.0, -3.13], ["O", 0.0, 2.05, 2.55], ["O", 0.0, -2.05, 2.55], ["O", -2.07, 0.0, -2.6], ["O", 2.07, 0.0, -2.6], ["O", 1.21, 3.25, 0.38], ["O", -1.21, 3.25, 0.38], ["O", 1.21, -3.25, 0.38], ["O", -1.21, -3.25, 0.38], ["O", 3.26, 1.21, -0.43], ["O", -3.26, -1.21, -0.43]], "0": [["O", 0.0, 1.26, -1.39], ["O", 0.0, -1.26, -1.39], ["O", -1.26, 0.0, 1.39], ["O", 1.26, 0.0, 1.39], ["Hf", 0.0, 0.0, 3.11], ["Hf", 0.0, 0.0, -3.11], ["O", 0.0, 2.09, 2.61], ["O", -2.09, 0.0, -2.61], ["O", 2.09, 0.0, -2.61], ["O", 0.0, -2.09, 2.61], ["O", 3.23, 1.21, -0.4], ["O", 1.21, 3.23, 0.4], ["O", -1.21, 3.23, 0.4], ["O", -3.23, 1.21, -0.4], ["O", 1.21, -3.23, 0.4], ["O", 3.23, -1.21, -0.4]], "-1": [["O", 1.25, -0.22, 1.42], ["O", 0.22, -1.25, -1.42], ["O", -1.25, 0.22, 1.42], ["O", -0.22, 1.25, -1.42], ["Hf", 0.0, 0.0, 3.1], ["Hf", 0.0, 0.0, -3.1], ["O", 0.07, 2.1, 2.63], ["O", -0.06, -2.1, 2.63], ["O", -2.1, -0.07, -2.63], ["O", 2.11, 0.07, -2.63], ["O", -1.21, -3.25, 0.39], ["O", 3.25, 1.21, -0.39], ["O", 1.21, 3.25, 0.39], ["O", -3.25, -1.21, -0.39], ["O", -1.22, 3.24, 0.42], ["O", 1.22, -3.24, 0.42]], "-4": [["O", 0.24, 1.12, -1.57], ["O", 1.64, -0.28, 1.04], ["O", 0.28, -1.41, -1.5], ["O", -0.64, -1.49, 1.32], ["Si", 0.26, 2.16, 0.9], ["Hf", -2.49, -0.25, 1.18], ["Hf", 0.44, -0.26, 2.77], ["O", -2.83, 1.01, -0.67], ["O", 0.52, 1.95, 2.49], ["O", -0.87, 3.11, 0.15], ["Hf", 0.34, -0.19, -3.23], ["O", -2.86, -1.42, -0.7], ["O", 1.54, 2.92, 0.11], ["O", -1.77, -0.19, -2.88], ["Si", 0.25, -3.14, 1.3], ["Si", -2.93, -0.19, -1.75]], "-5": [["O", 1.09, 0.39, 1.6], ["O", -0.4, 1.79, -0.92], ["O", -1.55, -0.51, -1.33], ["O", -1.45, 0.42, 1.54], ["Si", 2.1, 0.35, -0.86], ["Hf", -0.3, -2.34, -1.15], ["Hf", -0.28, 0.58, -2.68], ["O", 0.94, -2.56, 0.71], ["O", 1.93, 0.66, -2.45], ["O", 3.15, -0.74, -0.13], ["Hf", -0.23, 0.48, 3.23], ["O", -1.5, -2.82, 0.75], ["Si", -0.26, -2.78, 1.78], ["O", 2.86, 1.66, -0.07], ["O", -0.28, -1.63, 2.92], ["Si", -3.16, 0.39, -1.27]]}}}, "notes": {"on all the methods": ["Charges from +3 to −5 were calculated, in a supercell of 96 atoms whose images lie 11.1 Å apart. There, at one mean-value k-point, away from Γ, VASP relaxed 134 defect structures with PBEsol, and then, with r²SCAN, the best at each charge that the defect held. A relaxation stops, often at its first step in the second functional, once it is predicted to gain under 4 meV more in the first or 8 meV in the second (16 after its first step), and that gain is counted. One that runs out of steps may have up to 50 meV left. The size correction (after Kumagai and Oba) uses a static permittivity of 11.6. Of the structures in PBEsol, 76 began from random distortions, at charges of +3, +2, +1, 0, −1, −2, −3, −4 and −5. Where PBEsol left other forms near the best there, the lowest few were relaxed in r²SCAN too. Last, ten in PBEsol began from the best structure of a nearby charge. That stage, with its finds carried to nearby charges, lowered the first supercell's own state by 0.28 eV at −4 and 1.38 eV at −5.", "With r²SCAN, VASP also ran the states that are stable or nearly so in a larger supercell, of 252 atoms whose images lie 14.5 Å apart, but not every run there finished and came to rest. So they all keep the first cell's energies.", "Only the nearest neighbours are listed, so longer bonds may be left out.", "Every value leaves out spin–orbit coupling, which in r²SCAN hardly changes the host's gap. It is strong in the 5d shell of Re, so any level or spin that involves that shell is less sure.", "The host was relaxed with its symmetry kept. On a coarser k-mesh that both codes took, VASP's gap with the supercell's PAW files differs from our DFT code's in HSE06 by −0.108 eV (−1.5%), and in DD-RSH-CAM by −0.195 eV (−2.2%). The conduction-band bottom is set by our DFT code's gap, so depths below it from VASP's cells would change by as much against VASP's own.", "DD-RSH-CAM's share of exact exchange comes from the electronic permittivity in r²SCAN, and wasn't made self-consistent. Fitted to the screening in the random-phase approximation on r²SCAN's bands, its inverse range is 1.49 Å⁻¹.", "The search can still miss a lower structure. In 91 settled defects of a random sample, twelve further random starting structures at each charge that they held lowered the least energy at some Fermi level by over 0.1 eV in 11, in r²SCAN's first supercell. The median of those falls was 0.4 eV (17% of the gap), and the largest 1.9 eV. Counting unstable charges too, 27 of 424 states fell by over 0.1 eV. This record's values include no such further random structures.", "At a charge of −4, the stage with random starts replaced the search's earlier state, for a gain of under 0.5 eV. That earlier state didn't go on to any larger supercell or hybrid, where it could be the lower. ", "To scale any error here, 0.1 eV is 1.4% of this crystal's gap in HSE06. The tests and other runs of ours that the methods' notes cite mostly used earlier builds of the programs."], "on r²SCAN": ["Aligned by the mean electrostatic potential, HSE06's valence-band top lies 0.82 eV below r²SCAN's, and its conduction-band bottom 0.48 eV above r²SCAN's, whose gap is 5.95 eV with the supercell's settings. Unless it is said below, a deep level stays put while those edges move, so its depth changes by that edge's shift.", "The level (−1/−4) takes more than one electron at once (negative U), and there the charge −2 lies 0.16 eV higher and −3 lies 0.14 eV higher.", "At a charge of +3, it has 4 O at 1.73 Å, where Si had 4 O at 1.62 Å. At a charge of +2, with one unpaired electron and 73% of the atoms' spin on one Re, it has 4 O at 1.77 Å, where Si had 4 O at 1.62 Å. At a charge of +1, with two unpaired electrons and 76% of the atoms' spin on one Re, it has 4 O at 1.82 Å, where Si had 4 O at 1.62 Å. At a charge of 0, with three unpaired electrons and 82% of the atoms' spin on one Re, it has 4 O at 1.87 Å, where Si had 4 O at 1.62 Å. At a charge of −1, with two unpaired electrons and 84% of the atoms' spin on one Re, it has 4 O at 1.90 Å, where Si had 4 O at 1.62 Å.", "At a charge of 0 the defect can capture a hole from the valence-band top, which frees 3.74 eV. The atoms then move, by 2.0 amu^½ Å in mass-weighted distance, and give 1.08 eV to phonons, so the emission peaks at 2.66 eV. Of that relaxation, 0.35 eV is the correction for the cell's size, mostly for the ions' polarisation beyond it. The motion and its forces are only those within the cell. By the forces that set off that motion, the phonons' mean energy is 80 meV, and so the Huang–Rhys factor is 14. That makes the band 0.69 eV wide at half its height in the cold, and 0.73 eV at 300 K. The two states' parabolas cross 1.6 eV up, which is the classical barrier to capture without light. Any error in HSE06's gap passes into these energies. Stiff modes rule the phonons' mean energy, so the Huang–Rhys factor is a lower bound. This isn't the light of a transition within Re's own d or f shells, which wasn't calculated. The hole is taken from its band's edge, though by this method it first traps itself in this crystal, by 0.36 eV, which would lower the zero-phonon line by as much. In our tests of an earlier version of this method in GaN, emission peaks were 0.15 to 0.9 eV too low, or 4 to 26% of its gap.", "Where Re has a partly filled d or f shell, its levels are less sure, since r²SCAN misplaces such a shell. At a charge of −5 the correction for the cell's size is 3.3 eV. It takes the charge as a point, and hasn't been tested here at so high a charge, so what rests on that state is less sure than usual. The search stops at a charge of −5, though the defect may have room for more electrons. So a level may be missing, and the formation energy too high where the Fermi level is high.", "O₂ is taken as no richer than at 1000 K and 1 bar, and all else is at 0 K. With the Fermi level less than 1.35 eV above the valence-band top, or less than 0.84 eV below the conduction-band bottom, its energy is below zero, so it would form until it had pushed the Fermi level back.", "The size correction reaches 3.3 eV, so the energy at a charge of −4 and −5 is less sure. Its structure at a charge of −4 and −5 isn't described here, and may differ by bonds that are broken or made. HSE06 often makes so wide a gap too narrow, by a few tenths of an eV or, in the widest, by over 2 eV, so levels may lie further from one edge or both than is given, and one just inside the true gap may be missed. The edges' error also passes into the formation energies of charged states, and of those with a shallow or localised carrier.", "The chemical potentials rest on energies at 0 K in r²SCAN, by our DFT code, of the elements, the host and any competing phases, each relaxed within its symmetry and searched for lower magnetic states in small cells. Those phases were picked from lists of known and predicted crystals by earlier calculations and learned potentials' estimates, so one may have been missed. Unmeasured cells that seem to be only the host with a little of the guest weren't counted.", "The formation energy depends only on the difference between the two chemical potentials, and other pairs may give the same."], "on HSE06": ["Our DFT code then relaxed the perfect cell and 13 of the defect's structures in HSE06, on the same lattice. The perfect cell's atoms moved by up to 0.01 Å, which gained 0.07 eV, and the defect's structures were given the same moves beforehand. The valence-band top and the gap of 7.24 eV are HSE06's by our DFT code for the crystal's own cell, whose atoms were relaxed likewise, but on a k-mesh and with its symmetry kept. That hardly changed the gap.", "At each structure's end our DFT code searched for a lower electronic state, with the net spin free. The atoms were held in that search, so it can miss a state that is lower only once they have moved. For the states that count it found none more than 0.03 eV lower.", "At a charge of −3 the defect was also relaxed from the structure and spin that it has in DD-RSH-CAM, which gave no clearly lower state that it holds tightly.", "As the Fermi level rises through the gap, the defect's charge goes from +3 to +2, then +1, then 0, then −1, then −4, then −5. (+3/+2) lies 1.42 eV above the valence-band top and 5.82 eV below the conduction-band bottom. (+2/+1) lies 2.41 eV above the valence-band top and 4.83 eV below the conduction-band bottom. (+1/0) lies 3.73 eV above the valence-band top and 3.51 eV below the conduction-band bottom. (0/−1) lies 5.19 eV above the valence-band top and 2.05 eV below the conduction-band bottom. (−1/−4) lies 5.93 eV above the valence-band top and 1.32 eV below the conduction-band bottom. It takes more than one electron at once (negative U), and there the charge −2 lies 0.17 eV higher and −3 lies 0.25 eV higher. (−4/−5) lies 6.10 eV above the valence-band top and 1.14 eV below the conduction-band bottom.", "Counting from the valence-band top, the study from r²SCAN's energies, in the same gap, has (+3/+2) at 1.46 eV; (+2/+1) at 2.39 eV; (+1/0) at 3.74 eV; (0/−1) at 5.11 eV; (−1/−4) at 5.80 eV; (−4/−5) at 5.99 eV.", "At a charge of +3, it has 4 O at 1.70 Å, where Si had 4 O at 1.62 Å. At a charge of +2, with one unpaired electron and 66% of the atoms' spin on one Re, it has 4 O at 1.75 Å, where Si had 4 O at 1.62 Å. At a charge of +1, with two unpaired electrons and 68% of the atoms' spin on one Re, it has 4 O at 1.78 to 1.81 Å, where Si had 4 O at 1.62 Å. At a charge of 0, with three unpaired electrons and 73% of the atoms' spin on one Re, it has 4 O at 1.85 Å, where Si had 4 O at 1.62 Å. At a charge of −1, with two unpaired electrons and 75% of the atoms' spin on one Re, it has 4 O at 1.89 Å, where Si had 4 O at 1.62 Å.", "The defect's own relaxation in HSE06 gained 0.06 eV at +3, 0.08 eV at +2, 0.03 eV at +1, 0.02 eV at 0, 0.03 eV at −1, 0.01 eV at −2, 0.03 eV at −3, 0.02 eV at −4 and 0.03 eV at −5.", "At a charge of 0 the defect can capture a hole from the valence-band top, which frees 3.73 eV. The atoms then move, by 2.1 amu^½ Å in mass-weighted distance, and give 1.17 eV to phonons, so the emission peaks at 2.56 eV. Of that relaxation, 0.36 eV is the correction for the cell's size, mostly for the ions' polarisation beyond it. The motion and its forces are only those within the cell. By the forces that set off that motion, the phonons' mean energy is 84 meV, and so the Huang–Rhys factor is 14. That makes the band 0.74 eV wide at half its height in the cold, and 0.77 eV at 300 K. The two states' parabolas cross 1.4 eV up, which is the classical barrier to capture without light. Any error in HSE06's gap passes into these energies. Stiff modes rule the phonons' mean energy, so the Huang–Rhys factor is a lower bound. This isn't the light of a transition within Re's own d or f shells, which wasn't calculated. This hybrid's light, as it's calculated here, wasn't checked against measurement.", "Where Re has a partly filled d or f shell, its levels are less sure, since its starting structures and spins come from semilocal functionals, and a hybrid too can misplace such a shell. At a charge of −5 the correction for the cell's size is 3.3 eV. It takes the charge as a point, and hasn't been tested here at so high a charge, so what rests on that state is less sure than usual. The search stops at a charge of −5, though the defect may have room for more electrons. So a level may be missing where the Fermi level is high.", "HSE06 often makes so wide a gap too narrow, by a few tenths of an eV or, in the widest, by over 2 eV, so levels may lie further from one edge or both than is given, and one just inside the true gap may be missed."], "on DD-RSH-CAM": ["Our DFT code then relaxed the perfect cell and twelve of the defect's structures in DD-RSH-CAM, on the same lattice. The perfect cell's atoms moved by up to 0.01 Å, which gained 0.30 eV, and the defect's structures were given the same moves beforehand. The valence-band top and the gap of 8.89 eV are DD-RSH-CAM's by our DFT code for the crystal's own cell, whose atoms were relaxed likewise, but on a k-mesh and with its symmetry kept. That narrowed the gap by 0.03 eV. DD-RSH-CAM's share of exact exchange falls from 100% at short range to 27% at long range, which is the inverse of the crystal's electronic permittivity, and is half way between at 0.3 Å. Where a band edge is made of d levels whose shell isn't full, DD-RSH-CAM's gap can be far too wide: by 1 to 3 eV in the monoxides from MnO to NiO (Liu et al., 2020, J. Phys.: Condens. Matter 32, 015502). In our tests it is 0.7 eV too wide in TiO₂, whose shell is empty, and in LiCoO₂, whose cobalt has no moment, it is 6.5 eV where HSE06 gives 4.2.", "At each structure's end our DFT code searched for a lower electronic state, with the net spin free. The atoms were held in that search, so it can miss a state that is lower only once they have moved. For the states that count it found none more than 0.03 eV lower.", "As the Fermi level rises through the gap, the defect's charge goes from +3 to +2, then +1, then 0, then −1, then −4, then −5. (+3/+2) lies 2.17 eV above the valence-band top and 6.73 eV below the conduction-band bottom. (+2/+1) lies 3.11 eV above the valence-band top and 5.79 eV below the conduction-band bottom. (+1/0) lies 4.55 eV above the valence-band top and 4.34 eV below the conduction-band bottom. (0/−1) lies 6.28 eV above the valence-band top and 2.62 eV below the conduction-band bottom. (−1/−4) lies 7.19 eV above the valence-band top and 1.70 eV below the conduction-band bottom. It takes more than one electron at once, but there the charge −2 lies 0.03 eV higher and −3 lies 0.01 eV higher, so near that a negative U isn't shown. (−4/−5) lies 7.27 eV above the valence-band top and 1.62 eV below the conduction-band bottom.", "Counting from the valence-band top, the study from r²SCAN's energies, in HSE06's gap of 7.2 eV, has (+3/+2) at 1.46 eV; (+2/+1) at 2.39 eV; (+1/0) at 3.74 eV; (0/−1) at 5.11 eV; (−1/−4) at 5.80 eV; (−4/−5) at 5.99 eV. That puts (+3/+2) 5.78 eV, (+2/+1) 4.85 eV, (+1/0) 3.50 eV, (0/−1) 2.14 eV, (−1/−4) 1.45 eV and (−4/−5) 1.25 eV below HSE06's conduction-band bottom.", "At a charge of +3, it has 4 O at 1.68 Å, where Si had 4 O at 1.61 Å. At a charge of +2, with one unpaired electron and 66% of the atoms' spin on one Re, it has 4 O at 1.73 Å, where Si had 4 O at 1.61 Å. At a charge of +1, with two unpaired electrons and 70% of the atoms' spin on one Re, it has 4 O at 1.79 Å, where Si had 4 O at 1.61 Å. At a charge of 0, with three unpaired electrons and 75% of the atoms' spin on one Re, it has 4 O at 1.85 Å, where Si had 4 O at 1.61 Å. At a charge of −1, with two unpaired electrons and 78% of the atoms' spin on one Re, it has 4 O at 1.90 Å, where Si had 4 O at 1.61 Å.", "The defect's own relaxation in DD-RSH-CAM gained 0.12 eV at +3, 0.11 eV at +2, 0.03 eV at +1, 0.01 eV at 0, 0.05 eV at −1, 0.03 eV at −2, 0.06 eV at −3, 0.06 eV at −4 and 0.08 eV at −5.", "At a charge of 0 the defect can capture a hole from the valence-band top, which frees 4.55 eV. The atoms then move, by 2.1 amu^½ Å in mass-weighted distance, and give 1.27 eV to phonons, so the emission peaks at 3.28 eV. Of that relaxation, 0.37 eV is the correction for the cell's size, mostly for the ions' polarisation beyond it. The motion and its forces are only those within the cell. By the forces that set off that motion, the phonons' mean energy is 86 meV, and so the Huang–Rhys factor is 15. That makes the band 0.78 eV wide at half its height in the cold, and 0.81 eV at 300 K. The two states' parabolas cross 2.1 eV up, which is the classical barrier to capture without light. Any error in DD-RSH-CAM's gap passes into these energies. Stiff modes rule the phonons' mean energy, so the Huang–Rhys factor is a lower bound. This isn't the light of a transition within Re's own d or f shells, which wasn't calculated. This hybrid's light, as it's calculated here, wasn't checked against measurement.", "Where Re has a partly filled d or f shell, its levels are less sure, since its starting structures and spins come from semilocal functionals, and a hybrid too can misplace such a shell. At a charge of −5 the correction for the cell's size is 3.3 eV. It takes the charge as a point, and hasn't been tested here at so high a charge, so what rests on that state is less sure than usual. The search stops at a charge of −5, though the defect may have room for more electrons. So a level may be missing where the Fermi level is high."]}, "run_times": ["HSE06 single point, with a search for lower states, in our DFT code, 2 runs (96 atoms): 658 to 728 s each on 8 vCPUs (AMD EPYC).", "HSE06 relaxation, with a search for lower states, in our DFT code, 14 runs (96 atoms): 410 to 4,720 s each on 8 vCPUs (AMD EPYC, Intel Xeon).", "HSE06 band edges of the host in our DFT code (12 atoms): 18 s on 16 vCPUs (AMD EPYC).", "HSE06 relaxation of the host's own cell in our DFT code (12 atoms): 39 s on 8 vCPUs (AMD EPYC).", "HSE06 band edges of the host in our DFT code (12 atoms): 88 s on 8 vCPUs (Intel Xeon).", "DD-RSH-CAM single point, with a search for lower states, in our DFT code, 2 runs (96 atoms): 839 to 2,769 s each on 8 vCPUs (AMD EPYC, Intel Xeon).", "DD-RSH-CAM relaxation, with a search for lower states, in our DFT code, 13 runs (96 atoms): 620 to 4,103 s each on 8 vCPUs (AMD EPYC, Intel Xeon).", "DD-RSH-CAM band edges of the host in our DFT code (12 atoms): 33 s on 16 vCPUs (AMD EPYC).", "DD-RSH-CAM relaxation of the host's own cell in our DFT code (12 atoms): 637 s on 8 vCPUs (Intel Xeon).", "DD-RSH-CAM band edges of the host in our DFT code (12 atoms): 148 s on 8 vCPUs (Intel Xeon).", "HSE06 single point of a reference in our DFT code, 2 runs (2 atoms): 11 to 48 s each on 8 vCPUs (AMD EPYC).", "r²SCAN single point, with a search for lower states, in our DFT code, 8 runs (96 atoms): 58 to 236 s each on 8 vCPUs (AMD EPYC).", "r²SCAN single point of a reference in our DFT code, 2 runs (2 atoms): 3 to 6 s each on 8 vCPUs (AMD EPYC).", "G₀W₀ of the host in our DFT code (12 atoms): 10 s on 16 vCPUs (AMD EPYC).", "G₀W₀ of a doped supercell in our DFT code, 2 runs (96 atoms): 125 to 126 s each on 16 vCPUs (AMD EPYC)."]}